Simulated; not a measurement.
{"formula": "BaAl2O4", "space_group": "Pnma", "property": "relaxed structure and formation energy", "method": {"name": "r²SCAN", "program": "dft", "known_error": "On oxides and halides in our tests, it missed measured formation enthalpies by 0.07 eV per atom and volumes by 1% on average. Its competing phases and elements may have used one too. Put on one zero, their energies agreed within 0.13 meV per atom in nine of ten, but about one magnetic run in fifty ended in another state."}, "notes": ["The hull is built from a list of measured and predicted phases of these elements, in the same method. Most of those were relaxed by a learned potential and then loosely by DFT, which in a few left the potential's cell as it was.", "A label such as Al1 counts that element's sites, in the structure's order.", "The formation energy is relative to bcc Ba, fcc Al and O₂ molecules.", "The gap in r²SCAN is typically 20 to 30% too narrow, by our tests."], "caution": "Some of these results are doubtful; see the notes after them.", "values": {"formation_energy_eV_per_atom": -3.006, "energy_above_hull_meV_per_atom": 321, "cohesive_energy_eV_per_atom": 5.95, "band_gap_eV": 3.47, "gap_is_direct": true, "least_direct_gap_eV": 3.47, "density_g_per_cm3": 5.15, "volume_Å3_per_atom": 11.77, "magnetic_order": "none", "dimensions_of_bonding": 3, "is_polar": false, "nearest_neighbours_Å": {"Al–O": 1.82, "Ba–O": 2.62}, "neighbours": {"Ba": "8 O at 2.62 to 2.94 Å and 2 Ba at 2.93 Å [1 more O at 3.65 Å]", "Al1": "5 O (1 at 1.82, 2 at 1.87 and 2 at 1.99 Å) [distorted AlO₅ square pyramid]", "Al2": "6 O at 1.90 to 2.02 Å [AlO₆ octahedron, angles 82 to 101°]", "O1 and O2": "3 Al at 1.82 to 2.02 Å and 2 Ba at 2.70 to 2.94 Å", "O3": "3 Al (1 at 1.95 and 2 at 1.98 Å) and 2 Ba at 2.66 Å", "O4": "2 Al at 1.90 Å (101° apart) and 2 Ba at 2.62 and 2.63 Å"}, "shortest_distances_of_other_pairs_Å": {"Al–Al": 2.8, "Ba–Al": 3.35}, "lowest_mixture_of_other_formulas": [{"formula": "Ba2Al6O11", "space_group": "Pnnm", "share_of_atoms": 0.543, "formation_energy_eV_per_atom": -3.328, "structure_is_by_analogy": true}, {"formula": "Ba3Al4O9", "space_group": "P-1", "share_of_atoms": 0.457, "formation_energy_eV_per_atom": -3.273, "structure_is_by_analogy": true}], "energy_above_that_mixture_meV_per_atom": 297}, "measured": ["Measured on BaAl2O4 (P63): band gap 5.8 eV (approximate).", "Measured on BaAl2O4 (P63): density 3.99 g/cm³.", "Measured on BaAl2O4 (hexagonal, P63): formation enthalpy -2324.2 kJ/mol, or -3.4412 eV/atom (298 K).", "Measured on BaAl2O4 (P63): formation enthalpy -2324 kJ/mol (298 K, Kubaschewski's thermochemical tables).", "Measured on BaAl2O4 (P63): optical gap 6.5 eV (roughly, at 10 K, by ultraviolet excitation spectroscopy, on a powder).", "Measured on BaAl2O4 (P6322): volume 14.88 Å³/atom (diffraction).", "Measured on BaAl2O4 (P6322): volume 14.82 Å³/atom (diffraction)."], "structure": {"cell": {"a": 9.163, "b": 2.928, "c": 12.28}, "sites": [["Ba", "4c", 0.2363, 0.25, 0.179], ["Al", "4c", 0.0878, 0.25, 0.428], ["Al", "4c", 0.0834, 0.25, 0.9171], ["O", "4c", 0.0594, 0.25, 0.5747], ["O", "4c", 0.2992, 0.25, 0.8851], ["O", "4c", 0.3864, 0.25, 0.5233], ["O", "4c", 0.4507, 0.25, 0.3218]], "relaxed_in": "r²SCAN", "before_relaxation": {"source": "a guess, made by putting other elements into a known structure and scaling its cell", "space_group": "Pnma", "cell": {"a": 9.416, "b": 3.031, "c": 10.89}, "sites": [["Ba", "4c", 0.2424, 0.25, 0.1561], ["Al", "4c", 0.0628, 0.25, 0.3901], ["Al", "4c", 0.0817, 0.25, 0.8973], ["O", "4c", 0.0774, 0.25, 0.5706], ["O", "4c", 0.2966, 0.25, 0.8461], ["O", "4c", 0.3846, 0.25, 0.5188], ["O", "4c", 0.4727, 0.25, 0.2851]]}}, "notes_on_the_results": {"notes": ["DFT reaches this structure both by itself and after a learned potential has taken the relaxation's first steps. No distortion of lower symmetry was looked for, except any that an order of spins or orbitals brings, so the crystal may be unstable against one.", "The crystal's relaxation moved far from the starting structure.", "Through its 8 O, Ba shares faces with 2 Ba, edges with 7 Al, and corners with 2 Ba and 8 Al. Through its 5 O, Al1 shares edges with 2 Ba and 4 Al, and corners with 6 Ba and 2 Al (Al–O–Al 119°). Through its 6 O, Al2 shares edges with 5 Ba and 4 Al, and corners with 2 Ba and 2 Al (Al–O–Al 119°).", "The crystal lies 321 meV per atom above another structure of this formula, a measured one (COD 2002225) in space group P6_3. That structure has a formation energy of −3.326 eV per atom and 14.9 Å³ per atom, and is listed with 56 atoms in its primitive cell. On its own mesh of k-points, that structure's gap is 4.8 eV in r²SCAN.", "No moments survive from a start with parallel spins.", "The band gap is direct, at Γ."]}, "run_times": {"relaxation_and_ground_state": ["The learned potential PET-MAD, first guess at the structure, which DFT may not use (28 atoms): 13 s on 4 vCPUs (Intel Xeon).", "r²SCAN single point, 2 runs (28 atoms, spin-polarised): 21 s (28 k-points) and 26 s (32 k-points) on 4 vCPUs (AMD EPYC).", "r²SCAN single point (28 atoms, 108 k-points): 10 s on 16 vCPUs (AMD EPYC).", "r²SCAN relaxation, 2 runs (28 atoms): 11 s (28 k-points, 6 steps) and 13 s (24 k-points, 9 steps) on 16 vCPUs (AMD EPYC).", "r²SCAN relaxation (28 atoms, 20 k-points, 2 steps): 16 s on 4 vCPUs (AMD EPYC).", "r²SCAN single point with band energies (28 atoms, 28 k-points, bands at 64 k-points): 17 s on 16 vCPUs (AMD EPYC).", "r²SCAN single point with band energies, 3 runs (28 atoms, 28 k-points): from 13 s (bands at 5 k-points) to 19 s (bands at 8 k-points) on 4 vCPUs (AMD EPYC), summing to 47 s.", "Together these used 22 vCPU-minutes."]}}